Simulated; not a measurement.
{"formula": "PbFe2Cl6", "space_group": "C2/c", "property": "electric field gradients and quadrupole couplings", "method": {"name": "r²SCAN+U+rVV10 (U = 2.5 eV on Fe)", "program": "dft", "known_error": "In our tests on 74 crystals, none a known magnet or with a U, 83 quadrupole couplings lay typically 10% from the measured ones, but small ones can be far off, and in four salts with nearly degenerate d orbitals Fe's Mössbauer splittings were mostly 1.6 to 3 times too large."}, "notes": ["The gradients are for atoms at rest. Vzz is the tensor's principal value of largest size. A coupling is the size of eQVzz/h, for the isotope's tabulated quadrupole moment Q (Stone, IAEA, INDC(NDS)-0833, 2021). A site's number counts its element's sites in the structure's order.", "Spin–orbit coupling is left out, which can move the gradients at and beside Pb. In our tests it moved some heavy elements' by next to nothing, and Bi's in Bi₂Se₃ by over half.", "We haven't compared a gradient at Pb with measurement, so the known error doesn't cover it.", "The gradients are those of the magnetic state, whose order, uneven filling of the orbitals or slight distortion can give a site a gradient or an asymmetry that the structure's symmetry forbids. Where it makes a site's atoms differ, the largest is given. An NQR line leaves out the hyperfine field of that order, which would split it.", "The remaining notes are on the crystal's structure and ground state.", "In our tests on five chlorides and bromides, the gap in r²SCAN with a U was up to 1.5 eV too narrow.", "With spin–orbit coupling a gap in r²SCAN+U+rVV10 is usually too narrow, so it needn't be nearer the real one than the gap without.", "r²SCAN+U+rVV10 can choose the wrong magnetic order, or give one to a crystal that really has none."], "caution": "Some of these results are doubtful; see the notes after them.", "values": {"sites": {"Pb": {"Vzz_1e21_V_per_m2": -16.7, "asymmetry": 0.4}, "Fe": {"Vzz_1e21_V_per_m2": 16.1, "asymmetry": 0.3}, "Cl1": {"Vzz_1e21_V_per_m2": -9.29, "asymmetry": 0.55, "Vzz_axis": "at 86° to its shortest bond (to Fe)", "isotope": "35Cl", "quadrupole_coupling_size_MHz": 18.4, "highest_NQR_line_MHz": 9.64}, "Cl2": {"Vzz_1e21_V_per_m2": -7.12, "asymmetry": 0.87, "Vzz_axis": "at 90° to its shortest bond (to Fe)", "isotope": "35Cl", "quadrupole_coupling_size_MHz": 14.1, "highest_NQR_line_MHz": 7.86}, "Cl3": {"Vzz_1e21_V_per_m2": -8.25, "asymmetry": 0.64, "Vzz_axis": "at 89° to its shortest bond (to Fe)", "isotope": "35Cl", "quadrupole_coupling_size_MHz": 16.3, "highest_NQR_line_MHz": 8.68}}}, "structure": {"cell": {"a": 13.539, "b": 10.698, "c": 6.872, "beta": 107.88}, "sites": [["Pb", "4e", 0, 0.1612, 0.25], ["Fe", "8f", 0.2056, 0.4282, 0.2257], ["Cl", "8f", 0.1157, 0.0547, 0.6473], ["Cl", "8f", 0.1134, 0.2806, 0.009], ["Cl", "8f", 0.1593, 0.388, 0.5241]], "relaxed_in": "r²SCAN+U+rVV10 (U = 2.5 eV on Fe)", "starting_structure": "a calculated one from the Alexandria database"}, "ground_state": {"method": "r²SCAN+U+rVV10", "program": "dft", "energy_above_hull_meV_per_atom": 102, "magnetic_order": "antiferromagnetic"}, "notes_on_the_results": {"notes": ["By Löwdin's projections, Cl1's p orbital along the axis of Vzz holds 1.95 electrons, and the two across it 1.79 each on average; Cl2's p orbital along the axis of Vzz holds 1.94 electrons, and the two across it 1.81 each on average; Cl3's p orbital along the axis of Vzz holds 1.95 electrons, and the two across it 1.83 each on average. These counts move charge from anions to cations, so they compare only between sites with like neighbours, and to about 0.03 electron. In our tests an imbalance of under 0.2 electron followed the gradient poorly.", "Where the asymmetry is near 1, Vzz's sign and axis say little.", "The remaining notes are on the crystal's structure and ground state.", "The crystal's relaxation moved far from the starting structure.", "The electrons with a U may settle in several states, and this is the lowest that a search found in this cell."]}, "run_times": {"this_property": ["r²SCAN+U+rVV10 single point with electric field gradients (18 atoms, 105 k-points, spin-polarised): 96 s on 16 vCPUs (Intel Xeon).", "r²SCAN+U+rVV10 single point (18 atoms, 105 k-points, spin-polarised): 1.8 min on 16 vCPUs (Intel Xeon).", "Together these used 55 vCPU-minutes."]}}